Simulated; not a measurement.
{"formula": "Na4LiPa3Se8", "space_group": "R-3m", "property": "magnetic ground state among collinear orders", "method": {"name": "r²SCAN+rVV10", "program": "dft", "known_error": "On compounds of Ce, Yb and the actinides in our tests, it told rightly whether a magnet has a net moment or is an antiferromagnet in 29 of 41, and gave moments to 30 of 43 that have no magnetic order. Its competing phases and elements may have used any of our builds. Put on one zero, their energies agreed within 0.13 meV per atom in nine of ten, but about one magnetic run in fifty ended in another state."}, "notes": ["The moments are spins alone, and a site's is that within a sphere whose radius is about 0.4 of its atom's shortest bond.", "The values with spin–orbit coupling rest on a further run, with no atom moved and the spins started along c. All the others leave it out.", "The polarisation is averaged over about 0.1 eV.", "Few compounds of Pa have been made, so a missing competing phase is likelier than usual.", "A partly filled 5f shell has several states in r²SCAN, and a calculation can end in one that is up to 0.1 eV per atom above the lowest, with another gap and another ranking of the magnetic orders.", "The moments on protactinium are the spins alone, without the orbital moment, which opposes the spin and is usually as large or larger. The real moments on protactinium, and their order, may be quite different, or they may vanish.", "r²SCAN+rVV10 can give a metal moments that are too large, or that the real one lacks, and can choose the wrong order."], "caution": "Some of these results are doubtful; see the notes after them.", "values": {"magnetic_order": "ferromagnetic", "kind_of_order_is_decided_in_this_method": false, "net_moment_μB_per_formula_unit": 4.0, "magnetisation_T": 0.11, "site_moments_μB": {"Pa": 1.11}, "spin_polarisation_at_fermi_level_percent": 100, "whole_band_gap_of_the_insulating_spin_eV": 2.56, "with_spin_orbit": {"sizes_of_spin_moments_μB": {"Pa": 1.01}, "net_spin_moment_μB_per_formula_unit": 3.78}, "without_it_on_the_same_k_points": {"sizes_of_spin_moments_μB": {"Pa": 1.11}, "net_spin_moment_μB_per_formula_unit": 4.0}, "list_of_orders": [{"order": "parallel spins", "energy_meV_per_magnetic_atom": 0}, {"order": "spins opposed in none of the Pa–Pa pairs at 4.12 Å and all at 7.30 Å", "energy_meV_per_magnetic_atom": 3.9}, {"order": "spins opposed in 1/3 of the Pa–Pa pairs at 4.12 Å and 5/6 at 7.30 Å", "energy_meV_per_magnetic_atom": 54}, {"order": "spins opposed in 1/3 of the Pa–Pa pairs at 4.12 Å and 2/3 at 7.30 Å", "energy_meV_per_magnetic_atom": 55}]}, "structure": {"cell": {"a": 8.243, "c": 20.703}, "sites": [["Na", "3a", 0, 0, 0], ["Na", "9e", 0.5, 0, 0], ["Li", "3b", 0, 0, 0.5], ["Pa", "9d", 0.5, 0, 0.5], ["Se", "6c", 0, 0, 0.2469], ["Se", "18h", 0.166, 0.834, 0.0889]], "relaxed_in": "r²SCAN+rVV10", "starting_structure": "a calculated one from the Alexandria database"}, "ground_state": {"method": "r²SCAN+rVV10", "program": "dft", "energy_above_hull_meV_per_atom": 34}, "notes_on_the_results": {"notes": ["By their coarse meshes of k-points, the list's energies can be several meV off.", "The magnetic order is undecided, since the lowest states are too close to rank with confidence. One of them has opposed spins and no net moment, and the values are for another.", "This is the lowest state found from eight collinear starts. The list's distances and energies, per Pa, are from rougher runs with fewer k-points, on the structure relaxed from parallel spins. With the full k-points, and relaxed only where that promised a gain, the best other state lies 2.6 meV per Pa higher. The list leaves out further states, from +59 up.", "It is a half-metal, with its gap in the minority spin. r²SCAN puts the filled 5f levels of protactinium too high and the empty ones too low, which can close a gap, and then makes its magnetic order and spin polarisation unreliable.", "Spin–orbit coupling takes the ground state's density of states at the Fermi level from 0.42 to 0.50 per eV per atom."]}}